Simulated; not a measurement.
{"formula": "Li2Mg3Cl8", "space_group": "C2/m", "property": "orbital make-up of the electronic states", "method": {"name": "r²SCAN, with Löwdin's projections of the states", "program": "our DFT code", "known_error": "In our tests on 61 crystals, our DFT code and VASP agreed within 0.05 eV on a centre and 1 point on a share nine times in ten, but another choice of orbitals often changes a share by 10 to 60% of itself, and typically moves a centre by 0.1 eV, or by 0.3 for an early metal's d and 0.7 for a metal's p."}, "notes": ["Our DFT code projects the states on free atoms' orbitals, made orthogonal by Löwdin's method, and our own script averages over energy, so counts and shares are approximate.", "A shell's centre is the mean energy of the middle 80% of its filled states, over all its element's atoms, and its marks are the means around their 10% and 90% points. Its count includes its share of the bonds, so a formally empty shell has one too.", "Energies are from the valence-band top, and states are counted down to −17 eV. A shell may have gaps between its marks, so its centre is a mean and needn't be a level. Weight in a distant band can pull a mark far out, and the centre too.", "The shares of the highest filled and the lowest empty state are means over any states that are degenerate with them. Those within 0.3 eV can differ, since a flatter band nearby can outweigh that state.", "The remaining notes are on the crystal's structure and ground state.", "The gap of a halide in r²SCAN is typically 25 to 35% too narrow, by our tests."], "caution": "Some of these results are doubtful; see the notes after them.", "values": {"filled_shells": {"Cl 3p": {"electrons_per_atom": 5.8, "centre_eV": -1.43, "lower_mark_eV": -2.9, "upper_mark_eV": -0.4}}, "shares_within_0.3_eV_of_the_valence_band_top_percent": {"Cl 3p": 99, "the rest": 1}, "shares_within_0.3_eV_of_the_conduction_band_bottom_percent": {"Cl 3p": 5, "the rest": 95}, "shares_of_the_highest_filled_state_percent": {"Cl 3p": 99, "the rest": 1}, "shares_of_the_lowest_empty_state_percent": {"Cl 3p": 3, "the rest": 97}}, "structure": {"cell": {"a": 12.055, "b": 7.237, "c": 6.348, "beta": 95.58}, "sites": [["Li", "4i", 0.2871, 0, 0.9385], ["Mg", "2a", 0, 0, 0], ["Mg", "4h", 0, 0.2553, 0.5], ["Cl", "4i", 0.1111, 0, 0.3482], ["Cl", "4i", 0.3841, 0, 0.6302], ["Cl", "8j", 0.123, 0.2361, 0.8504]], "relaxed_in": "r²SCAN", "starting_structure": "a calculated one from the Alexandria database"}, "ground_state": {"method": "r²SCAN", "program": "our DFT code", "energy_above_hull_meV_per_atom": 14, "magnetic_order": "none"}, "notes_on_the_results": {"notes": ["The rest of the states lies in shells that aren't named, such as most elements' outer s, or in no orbital, as between the atoms. At the conduction-band bottom it is so large that the named shells are a poor description. Most metals' empty p shells aren't projected on, so their neighbours' counts and shares take in part of that weight."]}, "run_times": {"this_property": ["Our DFT code, r²SCAN single point with density of states (13 atoms, 4×4×4 k-mesh, 9×9×9 k-mesh for the density of states): 25 s on 16 vCPUs (Intel Xeon)."]}}